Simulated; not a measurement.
{"formula": "Ni3Tl2S2", "space_group": "R-3m", "property": "Bader charges", "method": {"name": "r²SCAN, with Bader's analysis of the density", "program": "our DFT code", "known_error": "In our tests on over 100 crystals, our DFT code's and VASP's mean charges of an element differed by 0.01 e in the median, and by about 0.3 e at most, in perchlorates, where our DFT code's match a calculation with all the electrons."}, "notes": ["Sites are numbered by element in the order of the structure's list, and are given only where an element's atoms differ by 0.05 e or more.", "A Bader charge is not an oxidation state: in a salt it's usually smaller, and in an alloy it also counts how the atoms share the space.", "Our own script averages the atoms' charges, and gives any maximum of the density on a bond between two like atoms of a non-metal or metalloid to those atoms.", "Electrons between the atoms, as in an electride, count as an atom's unless the density has a maximum there.", "The values leave out spin–orbit coupling."], "caution": "The crystal's structure or ground state is in some doubt; see the notes after the results.", "values": {"mean_charges_e": {"Ni": 0.24, "Tl": 0.37, "S": -0.73}, "charges_of_unlike_sites_e": {"Tl1": 0.4, "Tl2": 0.34}, "mean_basin_volumes_Å3": {"Ni": 11.8, "Tl": 22.3, "S": 20.3}}, "structure": {"cell": {"a": 5.487, "c": 13.879}, "sites": [["Ni", "9d", 0.5, 0, 0.5], ["Tl", "3a", 0, 0, 0], ["Tl", "3b", 0, 0, 0.5], ["S", "6c", 0, 0, 0.2719]], "relaxed_in": "r²SCAN", "starting_structure": "a calculated one from the Materials Project"}, "ground_state": {"method": "r²SCAN", "program": "our DFT code", "energy_above_hull_meV_per_atom": 0, "magnetic_order": "ferromagnetic", "kind_of_order_is_decided_in_this_method": false}, "notes_on_the_results": {"notes": ["The remaining notes are on the crystal's structure and ground state.", "The magnetic order is undecided, since the lowest states are too close to rank with confidence. DFT often gives a metal weak moments that the real one lacks, so this one's may not be real."]}, "run_times": {"this_property": ["Our DFT code, r²SCAN single point with Bader charges (7 atoms, 9×9×9 k-mesh, spin-polarised): 4.7 min on 4 vCPUs (AMD EPYC)."]}}